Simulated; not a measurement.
{"formula": "BaZr(AsO4)2", "space_group": "C2/m", "property": "band gap under pressure", "method": {"name": "r²SCAN, from cells of slightly less and more volume with the shape and atoms relaxed, at 0 K", "program": "dft", "known_error": "In our tests of r²SCAN on nine mostly stiff crystals without moments, the gap's dE/d ln V was on average 1.0 eV from the measured one and its dE/dP 7 meV per GPa, though a soft crystal's error per GPa can be many times that."}, "notes": ["The remaining notes are on the crystal's structure and ground state.", "The gap in r²SCAN is typically 20 to 30% too narrow, by our tests."], "caution": "Some of these results are doubtful; see the notes after them.", "values": {"gap_slope_with_pressure_meV_per_GPa": 14.6, "gap_slope_with_log_volume_eV": -0.62, "least_direct_gap_slope_with_log_volume_eV": -0.78, "hydrostatic_bulk_modulus_GPa": 42.2}, "structure": {"cell": {"a": 8.633, "b": 5.59, "c": 7.992, "beta": 93.53}, "sites": [["Ba", "2a", 0, 0, 0], ["Zr", "2c", 0, 0, 0.5], ["As", "4i", 0.3689, 0, 0.7183], ["O", "4i", 0.233, 0, 0.5587], ["O", "4i", 0.3069, 0, 0.9104], ["O", "8j", 0.0199, 0.2527, 0.3067]], "relaxed_in": "r²SCAN", "starting_structure": "a calculated one from the Materials Project"}, "ground_state": {"method": "r²SCAN", "program": "dft", "energy_above_hull_meV_per_atom": 0, "band_gap_eV": 4.51, "magnetic_order": "none"}, "notes_on_the_results": {"notes": ["With 2% less and more volume (steps of 0.02 in ln V), and the shape and atoms relaxed, the pressure changes by +0.85 and −0.83 GPa, which is a bulk modulus of 42.2 GPa. Each 1% of volume changes a by 0.63%, b by 0.06% and c by 0.28%, and the angles too.", "The r²SCAN gap changes by +10 meV when squeezed and by −14 meV when stretched, so dE/d ln V is −0.62 eV and dE/dP is 14.6 meV per GPa.", "The least direct gap changes by +15 meV when squeezed and by −16 meV when stretched, so its dE/d ln V is −0.78 eV and its dE/dP is 18.5 meV per GPa.", "A slope of under 1 eV in the volume is within the method's error, so even its sign is unsure."]}, "run_times": {"this_property": ["r²SCAN relaxation in a fixed cell, 7 runs (12 atoms, 243 k-points): from 12 s (2 steps) to 25 s (6 steps) on 16 vCPUs (AMD EPYC), summing to 2.2 min.", "r²SCAN single point with band energies, 3 runs (12 atoms, 48 k-points, bands at 51 k-points): 13 to 16 s each on 4 vCPUs (AMD EPYC), summing to 43 s.", "Together these used 38 vCPU-minutes."]}}